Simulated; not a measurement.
{"formula": "K3PaV2Se6", "space_group": "C2/m", "property": "refractive index and optical absorption", "method": {"name": "r²SCAN+rVV10 by independent particles, moved to HSE06's gap, without excitons, local fields, phonons or spin–orbit coupling", "program": "dft", "known_error": "We have no test on magnets, and in our tests on 54 other crystals with direct gaps over 1.2 eV, it missed the refractive index measured below the gap by 3% on average."}, "notes": ["Spin–orbit coupling, which is left out, narrows the band gap by an estimated 0.13 eV, and may move the onsets by as much.", "HSE06 can open a false gap in a magnetic chalcogenide, pnictide or intermetallic compound of V, Cr, Fe, Co or Ni that is really a metal, or make a real gap far too wide: in one of our tests three times the measured one.", "The onsets share the error of HSE06's gap. In our tests on 44 magnetic insulators of 3d metals, HSE06 missed the measured gap, mostly an edge of absorption, by 0.7 eV on average, and was usually too wide.", "The remaining notes are on the crystal's structure and ground state.", "Few compounds of Pa have been made, so a missing competing phase is likelier than usual.", "Without a U, the gap in r²SCAN+rVV10 of a compound with moments on an open d shell can be several times too narrow.", "With spin–orbit coupling a gap in r²SCAN+rVV10 is usually too narrow, so it needn't be nearer the real one than the gap without.", "r²SCAN+rVV10 can choose the wrong magnetic order, or give one to a crystal that really has none."], "caution": "Some of these results are doubtful; see the notes after them.", "values": {"refractive_index_at_long_wavelengths": 2.42, "electronic_permittivity": 5.87, "refractive_index_at_589_nm": 2.7, "refractive_index_at_589_nm_by_polarisation": {"perpendicular to the ab plane": 2.36, "along b": 2.83, "along a": 2.88}, "birefringence_at_long_wavelengths": 0.28, "birefringence_at_589_nm": 0.515, "abbe_number": null, "onset_of_direct_absorption_at_1_per_μm_eV": 2.27, "onset_above_band_gap_eV": 0.02, "onset_of_direct_absorption_at_10_per_μm_eV": 2.6, "direct_absorption_at_589_nm_per_μm": 0, "efficiency_of_an_ideal_solar_cell_0.5_μm_thick_by_direct_absorption_percent": 16.1}, "structure": {"cell": {"a": 6.786, "b": 11.821, "c": 7.936, "beta": 106.78}, "sites": [["K", "2a", 0, 0, 0], ["K", "4g", 0, 0.336, 0], ["Pa", "2d", 0, 0.5, 0.5], ["V", "4h", 0, 0.1686, 0.5], ["Se", "4i", 0.2184, 0, 0.6954], ["Se", "8j", 0.2393, 0.3276, 0.699]], "relaxed_in": "r²SCAN+rVV10", "starting_structure": "a calculated one from the Alexandria database"}, "ground_state": {"method": "r²SCAN+rVV10", "program": "dft", "energy_above_hull_meV_per_atom": 0, "magnetic_order": "antiferromagnetic"}, "notes_on_the_results": {"notes": ["Every transition is moved up by 1.33 eV, which makes the least direct gap 2.27 eV, as in HSE06. That is also its band gap, to within 0.02 eV.", "The transition across r²SCAN+rVV10's least direct gap is forbidden or nearly so: its Kane energy 2|p|²/m is under 0.01 eV. The first transition at that point whose mean Kane energy is 1 eV or more lies 2.33 eV higher.", "The polarisations' onsets lie close together: their spread, from where one reaches 1 per μm to where all do, is 0.07 eV.", "Up to 9 eV, the mean ε₂, smoothed by 0.1 eV, has peaks of 5.3 at 2.9 eV, 4.6 at 4.4 eV and 7.2 at 6.5 eV.", "The mean index rises by 0.4230 from 656 to 486 nm, for an Abbe number of 4.0, which doesn't count, since the crystal absorbs at or near those wavelengths.", "Sunlight (AM1.5G) offers 9.8 mA/cm² above the band gap of 2.25 eV, of which a film 500 nm thick on a mirror, with no reflection at its front, absorbs 9.0. With only the radiative loss of a perfect absorber with that gap, a film's efficiency would be 16.1%. That is as uncertain as the absorption near the edge.", "The shift exceeds the gap that it corrects, so the strength of the absorption near the edge is uncertain. Where that absorption is strong, the index is uncertain too, even at long wavelengths. In a magnet one shift for all transitions is crude, and those within an ion's own shell, which colour many such crystals, are missing. If p, d or f levels of Pa form a band edge, spin–orbit coupling mixes them, which can brighten a weak or forbidden transition, though not one that parity forbids. r²SCAN+rVV10 misplaces the f levels of Pa, so the transitions from or to them are unreliable.", "The remaining notes are on the crystal's structure and ground state.", "The ground state's band edges weren't searched for again with spin–orbit coupling, so its gap with that may be too wide."]}, "run_times": {"this_property": ["HSE06 single point with band energies (24 atoms, 12 k-points, bands at 5 k-points, spin-polarised): 4.5 min on 32 vCPUs (AMD EPYC).", "r²SCAN+rVV10 single point with independent-particle optics, 2 runs (24 atoms, 80 k-points, spin-polarised): 68 s (1 k-point for the optics, 80 empty bands) and 4.7 h (155 empty bands, k·p interpolation between the k-points) on 16 vCPUs.", "Together these used 78 vCPU-hours."]}}